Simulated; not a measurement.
{"formula": "Pb3ZrTi2O9", "space_group": "Cm", "property": "point defect", "of": {"defect": "interstitial H"}, "method": {"name": "r²SCAN supercell at one k-point, searched from several starting structures in PBEsol, corrected for its size, and set against HSE06's band edges", "program": "VASP 6.6.1, with our DFT code for the band edges and the permittivity, and pydefect 0.10.1 for the correction", "known_error": "Hydrogen's levels were 0.07 eV from measured ones on average in eight semiconductors, though in wide gaps it came out deep where a shallow state is also seen; formation energies were 0.5 eV off for Schottky and Frenkel pairs, nearly all in halides, and a like calculation of neutral oxygen vacancies was 0.8 eV off."}, "notes": ["Charges from +1 to −1 were calculated, in a supercell of 90 atoms whose images lie 10.3 Å apart. There, at one mean-value k-point, away from Γ, VASP relaxed twelve defect structures with PBEsol, and then, with r²SCAN, the best at each charge that the defect held. A relaxation stops, often at its first step in the second functional, once it is predicted to gain under 4 meV more in the first or 8 meV in the second, and that gain is counted. One that runs out of steps may have up to 50 meV left. The size correction (after Kumagai and Oba) uses a static permittivity of 22 to 172 by axis.", "Only its likeliest places were calculated, so a lower one may have been missed. Only the nearest neighbours are listed, so longer bonds may be left out. In such a compound of Pb and Ti, HSE06's gap may be too wide as well as too narrow, and the levels' depths err with it. The edges' error also passes into the formation energies of charged states, and of those with a shallow or localised carrier.", "The remaining notes are on the crystal's structure and ground state.", "The gap in r²SCAN is typically 20 to 30% too narrow, by our tests."], "caution": "Some of these results are doubtful; see the notes after them.", "values": {"host_band_gap_eV": 3.38, "stable_charges": [1, -1], "transition_levels": [{"charges": "+1/-1", "above_valence_band_eV": 2.98, "below_conduction_band_eV": 0.4}], "formation_energy_with_fermi_level_at_valence_band_top_eV": {"+1": -1.06, "-1": 4.91}, "formation_energy_with_fermi_level_in_mid_gap_eV": 0.63, "growth_for_these_energies": {"favours_the_defect": "most", "chemical_potentials_from_elements_at_0_K_eV": {"H": -0.71}, "in_equilibrium_with": ["H₂ gas at 1000 K and 1 bar"]}}, "structure": {"cell": {"a": 10.277, "b": 5.603, "c": 7.035, "beta": 85.87}, "sites": [["Pb", "2a", 0, 0, 0], ["Pb", "2a", 0.3346, 0, 0.3257], ["Pb", "2a", 0.6577, 0, 0.6918], ["Zr", "2a", 0.976, 0, 0.4957], ["Ti", "2a", 0.3055, 0, 0.8242], ["Ti", "2a", 0.6511, 0, 0.1651], ["O", "2a", 0.1192, 0, 0.6615], ["O", "2a", 0.4409, 0, -0.0332], ["O", "2a", 0.7878, 0, 0.3039], ["O", "4b", 0.0345, 0.2623, 0.297], ["O", "4b", 0.1962, 0.2527, -0.0254], ["O", "4b", 0.358, 0.2449, 0.6414]], "relaxed_in": "r²SCAN", "starting_structure": "a calculated one from the Materials Project"}, "ground_state": {"method": "r²SCAN", "program": "our DFT code", "energy_above_hull_meV_per_atom": 20, "magnetic_order": "none"}, "notes_on_the_results": {"notes": ["Aligned by the mean electrostatic potential, HSE06's valence-band top lies 0.40 eV below r²SCAN's, and its conduction-band bottom 0.51 eV above r²SCAN's, whose gap is 2.48 eV with the supercell's settings. These values leave out spin–orbit coupling, which narrows the ground state's gap by 0.03 eV. Unless it is said below, a deep level stays put while those edges move, so its depth changes by that edge's shift.", "The level (+1/−1) takes more than one electron at once (negative U), and there the charge 0 lies 0.27 eV higher with its electron self-trapped (and its self-interaction taken out).", "At a charge of +1, it has 1 O at 0.98 Å. At a charge of −1, it has 1 Zr at 1.88 Å, 1 Pb at 1.91 Å and 2 O at 2.18 Å.", "These further numbers aren't settled. The distortion that traps the electron costs 0.39 eV, so that its light would peak at 2.85 eV.", "With the Fermi level at the valence-band top, the formation energy is 2.19 eV at a charge of 0. By these runs that charge is never stable.", "H₂ is taken as no richer than at 1000 K and 1 bar, and all else is at 0 K. Steam and hydrogen's other gaseous compounds are counted only as solids at 0 K, so in a crystal that hydrogen reduces easily the true formation energy is higher. With the Fermi level less than 1.06 eV above the valence-band top its energy is below zero, so it would form until it had pushed the Fermi level back."]}, "run_times": {"this_property": ["Our DFT code, r²SCAN single point (15 atoms, 48 k-points): 14 s on 4 vCPUs (Intel Xeon).", "Our DFT code, HSE06 single point with band energies (15 atoms, 48 k-points, bands at 4 k-points): 63 s on 16 vCPUs (AMD EPYC).", "Our DFT code, r²SCAN single point with band energies (15 atoms, 90 k-points, bands at 4 k-points): 22 s on 4 vCPUs (Intel Xeon).", "Our DFT code, r²SCAN DFPT Γ-point phonons, permittivity and Born charges with their ground state (15 atoms, 48 k-points, further k-points of its own for the field's response): 40 s on 16 vCPUs (AMD EPYC).", "Our DFT code, r²SCAN DFPT Γ-point phonons with their ground state (15 atoms, 240 k-points): 98 s on 16 vCPUs (AMD EPYC).", "pydefect, finite-size charge corrections, 15 runs: 2 to 6 s each on 4 vCPUs (AMD EPYC), summing to 45 s.", "Its runs, timed or not, include those on the perfect crystal, and any on an element, but not those behind its hull of competing phases."]}}